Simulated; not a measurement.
{"formula": "Rb2PtH6", "space_group": "Fm-3m", "property": "band gap", "method": {"name": "HSE06, without phonons or spin–orbit coupling, but for the values that name the coupling", "program": "dft", "known_error": "In our tests on nine compounds of Pd, Pt or Ir without moments, none an oxide, fluoride or chloride, HSE06 missed the measured gap by 0.3 eV on average, either way."}, "notes": ["The change that spin–orbit coupling makes to the gap is from HSE06 made self-consistent with it.", "Coordinates of k are in the reciprocal axes of the conventional cell."], "values": {"band_gap_eV": 5.08, "gap_type": "direct", "valence_top_at": "X", "conduction_bottom_at": "X", "least_direct_gap_eV": 5.08, "band_gap_with_spin_orbit_eV": 4.94, "least_direct_gap_with_spin_orbit_eV": 4.94}, "structure": {"cell": {"a": 8.505}, "sites": [["Rb", "8c", 0.25, 0.25, 0.25], ["Pt", "4a", 0, 0, 0], ["H", "24e", 0.193, 0, 0]], "relaxed_in": "r²SCAN", "starting_structure": "a calculated one from the Materials Project"}, "ground_state": {"method": "r²SCAN", "program": "dft", "energy_above_hull_meV_per_atom": 0, "band_gap_eV": 4.41, "band_gap_with_spin_orbit_eV": 4.27, "magnetic_order": "none"}, "notes_on_the_results": {"notes": ["The valence bands are as high at a point near k = (0.95, 0.19, 0.19), to within 0.01 eV."]}, "run_times": {"this_property": ["HSE06 single point with band energies, 2 runs (9 atoms, 3×3×3 k-mesh): 7 s (bands at 4 k-points) and 7 s (bands at 2 k-points) on 16 vCPUs (AMD EPYC).", "HSE06+SOC single point with band energies (9 atoms, 3×3×3 k-mesh, bands at 2 k-points): 30 s on 16 vCPUs (AMD EPYC).", "Together these used 12 vCPU-minutes."]}}